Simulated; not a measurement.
{"formula": "Ta4Rh5Sb5", "space_group": "I-4", "property": "band gap under pressure", "method": {"name": "r²SCAN, from cells of slightly less and more volume with the shape and atoms relaxed, at 0 K", "program": "dft", "known_error": "In our tests of r²SCAN on nine mostly stiff crystals without moments, the gap's dE/d ln V was on average 1.0 eV from the measured one and its dE/dP 7 meV per GPa, though a soft crystal's error per GPa can be many times that."}, "notes": ["The slopes leave out spin–orbit coupling, which can change them."], "caution": "Some of these results are doubtful; see the notes after them.", "structure": {"cell": {"a": 9.673, "c": 6.176}, "sites": [["Ta", "8g", 0.0981, 0.1995, 0.2538], ["Rh", "2a", 0, 0, 0], ["Rh", "8g", 0.1082, 0.7142, 0.4778], ["Sb", "2c", 0, 0.5, 0.25], ["Sb", "8g", 0.0898, 0.2154, 0.7573]], "relaxed_in": "r²SCAN", "starting_structure": "a calculated one from the Open Quantum Materials Database"}, "values": {"gap_slope_with_pressure_meV_per_GPa": 2.6, "gap_slope_with_log_volume_eV": -0.41, "least_direct_gap_slope_with_log_volume_eV": -0.34, "hydrostatic_bulk_modulus_GPa": 158}, "ground_state": {"method": "r²SCAN", "program": "dft", "energy_above_hull_meV_per_atom": 0, "band_gap_eV": 1.17, "band_gap_with_spin_orbit_eV": 1.14, "magnetic_order": "none"}, "notes_on_the_results": {"notes": ["With 2% less and more volume (steps of 0.02 in ln V), and the shape and atoms relaxed, the pressure changes by +3.32 and −3.01 GPa, which is a bulk modulus of 158 GPa. Each 1% of volume changes a by 0.34% and c by 0.32%.", "The r²SCAN gap changes by +8 meV when squeezed and by −9 meV when stretched, so dE/d ln V is −0.41 eV and dE/dP is 2.6 meV per GPa.", "The least direct gap changes by +6 meV when squeezed and by −7 meV when stretched, so its dE/d ln V is −0.34 eV and its dE/dP is 2.2 meV per GPa.", "A slope of under 1 eV in the volume is within the method's error, so even its sign is unsure.", "The remaining notes are on the crystal's structure and ground state.", "Without spin–orbit coupling, a narrow gap in r²SCAN of a compound of Sb, Te, Hg or Tl can be too wide as well as too narrow."]}, "run_times": {"this_property": ["r²SCAN relaxation in a fixed cell, 5 runs (14 atoms, 160 k-points): from 11 s (1 step) to 31 s (4 steps) on 16 vCPUs (AMD EPYC), summing to 1.7 min.", "r²SCAN single point with band energies, 3 runs (14 atoms, 32 k-points, bands at 40 k-points): 21 to 32 s each on 4 vCPUs (AMD EPYC), summing to 83 s.", "Together these used 33 vCPU-minutes."]}}